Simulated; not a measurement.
{"formula": "BaZnGaF7", "space_group": "P2_1/c", "property": "point defect", "of": {"defect": "Tb on Ba's site"}, "method": {"name": "HSE06 supercell at one k-point, with the atoms held where r²SCAN left them after a search in PBEsol, and corrected for its size, with the 4f electrons of Tb held in the core, as many as Tb³⁺ has", "program": "VASP 6.6.1, with our DFT code for the band gap and the permittivities, and pydefect 0.10.1 for the correction", "known_error": "This sort of defect wasn't checked systematically, but donors' levels deeper than 0.1 eV were 0.3 eV from measured ones on average, and anion vacancies' 0.5 eV; any level at which the 4f shell of Tb gains or loses an electron is missing, and so is any charge that needs one."}, "notes": ["Charges from +1 to −1 were calculated, in a supercell of 80 atoms whose images lie 10.1 Å apart. There, at one mean-value k-point, away from Γ, VASP relaxed 13 defect structures with PBEsol, and then, with r²SCAN, the best at each charge that the defect held. A relaxation stops, often at its first step in the second functional, once it is predicted to gain under 4 meV more in the first or 8 meV in the second, and that gain is counted. One that runs out of steps may have up to 50 meV left. The size correction (after Kumagai and Oba) uses a static permittivity of 8.1 to 10.3 by axis.", "The 4f electrons of Tb are held in the core, so any band edge, level or trapping that they would bring is left out.", "This Tb has its usual valence at a charge of +1, so at −1 the last electrons may be trapped on the host's atoms beside it. Only the nearest neighbours are listed, so longer bonds may be left out.", "The remaining notes are on the crystal's structure and ground state.", "The gap of a halide in r²SCAN is typically 25 to 35% too narrow, by our tests."], "caution": "Some of these results are doubtful; see the notes after them.", "values": {"host_band_gap_eV": 7.4, "stable_charges": null, "transition_levels": [{"charges": "+1/-1", "above_valence_band_eV": null, "below_conduction_band_eV": null}]}, "structure": {"cell": {"a": 5.381, "b": 10.792, "c": 9.053, "beta": 94.91}, "sites": [["Ba", "4e", 0.2221, 0.1682, 0.0406], ["Zn", "4e", 0.1825, 0.5631, 0.1145], ["Ga", "4e", 0.31, 0.6204, 0.7388], ["F", "4e", 0.0152, 0.5209, 0.7254], ["F", "4e", 0.1106, 0.7329, 0.2096], ["F", "4e", 0.1509, 0.095, 0.5018], ["F", "4e", 0.2886, 0.5919, 0.5304], ["F", "4e", 0.3327, 0.6511, 0.9431], ["F", "4e", 0.4007, 0.2112, 0.7798], ["F", "4e", 0.4997, 0.5294, 0.2376]], "relaxed_in": "r²SCAN", "starting_structure": "a measured one from the Crystallography Open Database"}, "ground_state": {"method": "r²SCAN", "program": "our DFT code", "energy_above_hull_meV_per_atom": 0, "magnetic_order": "none"}, "notes_on_the_results": {"notes": ["VASP then ran HSE06 on three of the defect's structures and on the perfect cell, with the atoms held. Those are the states that were stable in r²SCAN or might become so, and the hybrid hasn't tested any other charge. The valence-band top is the perfect cell's highest level, moved by r²SCAN's step from its k-point to the true top, and the gap of 7.4 eV is HSE06's by our DFT code.", "As the Fermi level rises through the gap, the defect's charge seems to go from +1 to −1. (+1/−1) isn't settled: at a charge of 0, the study in r²SCAN, with self-interaction taken out, traps its electron, and the hybrid binds it less than that study does, and by under 0.6 eV if at all, on a structure from that study. Whatever that state's energy, the charges +1 and −1 cross 6.51 eV above the valence-band top and 0.89 eV below the conduction-band bottom, so the donor level is at least that deep. The charge of −1 may not be stable at all, since the state at a charge of 0 may lie lower.", "Counting from the valence-band top, the study from r²SCAN's energies, in the same gap, has (+1/0) at 5.79 eV; (0/−1) unsettled at 7.21 eV. That study's energy at a charge of 0 isn't plain r²SCAN's, whose self-interaction tends to spread a carrier. The trapped electron's energy is taken from its orbital, as calculated in the same structure without that carrier.", "At a charge of +1, it has 9 F at 2.27 to 3.03 Å, where Ba had 12 F at 2.60 to 3.08 Å (of which 3 F are now 3.28 to 3.50 Å away), and lies 0.3 Å off the site, and one F atom has moved 0.9 Å towards the defect's site. At a charge of −1, it has 9 F at 2.04 to 3.27 Å, where Ba had 12 F at 2.60 to 3.08 Å (of which 3 F are now 3.51 to 3.57 Å away), and lies 0.5 Å off the site, and one F atom has moved 1.5 Å towards the defect's site.", "With self-interaction taken out, the study in r²SCAN traps an electron 1.61 eV from the conduction-band bottom, at a charge of 0. Methods can differ by half an eV or more on such a carrier, even on one structure.", "These further numbers aren't settled. A state at a charge of 0 isn't counted, since a carrier is bound less than in r²SCAN with its self-interaction taken out. If it is counted, then by HSE06's own states, at +1, 0 and −1, the metastable (+1/0) lies 0.57 eV below the conduction-band bottom.", "HSE06 often makes so wide a gap too narrow, by a few tenths of an eV or, in the widest, by over 2 eV, so levels may lie further from one edge or both than is given, and one just inside the true gap may be missed."]}, "run_times": {"this_property": ["Our DFT code, r²SCAN single point (40 atoms, 24 k-points): 7 s on 16 vCPUs (AMD EPYC 9R45).", "Our DFT code, HSE06 single point with band energies (40 atoms, 12 k-points, bands at 1 k-point): 6.2 min on 16 vCPUs (Intel Xeon).", "Our DFT code, r²SCAN single point with band energies (40 atoms, 40 k-points, bands at 4 k-points): 14 s on 16 vCPUs (AMD EPYC).", "Our DFT code, r²SCAN DFPT Γ-point phonons, permittivity and Born charges with their ground state (40 atoms, 24 k-points, further k-points of its own for the field's response): 2.0 min on 16 vCPUs (AMD EPYC).", "pydefect, finite-size charge corrections, 24 runs: 2 to 3 s each on 4 vCPUs, summing to 54 s.", "Its runs, timed or not, include those on the perfect crystal, and the semilocal search for the defect's structures."]}}